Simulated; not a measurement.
{"formula": "La2MgRuC", "space_group": "P4/mmm", "property": "orbital make-up of the electronic states", "method": {"name": "r²SCAN, with Löwdin's projections of the states", "program": "our DFT code", "known_error": "In our tests on 61 crystals, our DFT code and VASP agreed within 0.05 eV on a centre and 1 point on a share nine times in ten, but another choice of orbitals often changes a share by 10 to 60% of itself, and typically moves a centre by 0.1 eV, or by 0.3 for an early metal's d and 0.7 for a metal's p."}, "notes": ["Our DFT code projects the states on free atoms' orbitals, made orthogonal by Löwdin's method, and our own script averages over energy, so counts and shares are approximate.", "A shell's centre is the mean energy of the middle 80% of its filled states, over all its element's atoms, and its marks are the means around their 10% and 90% points. Its count includes its share of the bonds, so a formally empty shell has one too.", "Energies are from the Fermi level, and states are counted down to −12 eV, or −17 for La 5d and C 2p. A shell may have gaps between its marks, so its centre is a mean and needn't be a level. Weight in a distant band can pull a mark far out, and the centre too.", "Densities of states are of both spins, and are converged to about 5%, except beside narrow peaks and in dips. Those at the Fermi level are averaged over about 0.1 eV, so beside a steep edge they take in its tail.", "The rest of the states lies in shells that aren't named, such as most elements' outer s, or in no orbital, as between the atoms. Most metals' empty p shells aren't projected on, so their neighbours' counts and shares take in part of that weight.", "The d shell of La is wide enough to take in part of the neighbours' states, so its weight in the filled states and at the Fermi level can be too high.", "The f shell of La is empty in the free atom, so its count is mixed in from other states, and its weight in the filled states and at the Fermi level depends much on the projection."], "values": {"filled_shells": {"La 5d": {"electrons_per_atom": 2.4, "centre_eV": -1.74, "lower_mark_eV": -4.9, "upper_mark_eV": -0.3}, "La 4f": {"electrons_per_atom": 0.2, "centre_eV": -1.44, "lower_mark_eV": -4.2, "upper_mark_eV": -0.3}, "Ru 4d": {"electrons_per_atom": 7.1, "centre_eV": -2.16, "lower_mark_eV": -4.8, "upper_mark_eV": -0.9}, "C 2p": {"electrons_per_atom": 3.1, "centre_eV": -2.95, "lower_mark_eV": -5.0, "upper_mark_eV": -0.8}}, "states_at_the_fermi_level_per_eV_per_atom": 0.52, "mean_states_per_eV_per_atom_in_ranges_from_the_fermi_level": {"−1.5 to 0 eV": 0.83, "−0.3 to 0 eV": 0.5, "0 to 0.3 eV": 0.44, "0 to 1.5 eV": 0.7}, "shares_at_the_fermi_level_percent": {"La 5d": 55, "Ru 4d": 16, "La 4f": 5, "C 2p": 3, "the rest": 21}, "states_at_the_fermi_level_per_eV_per_atom_of_its_element": {"La 5d": 0.72, "La 4f": 0.067, "Ru 4d": 0.41, "C 2p": 0.081}}, "structure": {"cell": {"a": 5.418, "c": 3.933}, "sites": [["La", "2e", 0, 0.5, 0.5], ["Mg", "1a", 0, 0, 0], ["Ru", "1c", 0.5, 0.5, 0], ["C", "1d", 0.5, 0.5, 0.5]], "relaxed_in": "r²SCAN", "starting_structure": "a calculated one from the Alexandria database"}, "ground_state": {"method": "r²SCAN", "program": "our DFT code", "energy_above_hull_meV_per_atom": 74, "magnetic_order": "none"}, "notes_on_the_results": {"notes": ["Within 1.5 eV of the Fermi level the density of states, per eV and atom and averaged over about 0.1 eV, is highest (1.66) at −1.45 eV. It stays above half of that from −2.03 to −1.18 eV, which reaches beyond those 1.5 eV. Within 1.5 eV of the Fermi level it is lowest (0.37) at +0.30 eV."]}, "run_times": {"this_property": ["Our DFT code, r²SCAN single point with density of states (5 atoms, 441 k-points, 2,448-point k-mesh for the density of states): 23 s on 4 vCPUs (AMD EPYC)."]}}